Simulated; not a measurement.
{"material": "amorphous SiO₂/largely crystalline HfO₂ with an oxide layer of 50% Gd and 50% Sm", "family": "dipole layers between amorphous silica and largely crystalline hafnia", "design": {"dopant": "Sm", "codopant": "Gd", "share": 50}, "added_cations_1e14_per_cm2": {"Gd": 3.63, "Sm": 3.63}, "method": "Learned potentials made this structure. NEP89 quenched the two films, and PET-MAD relaxed them, and then, with every mass set to 25 u, melted the middle of the stack at 5000 K, held it at 3200 K for 4.5 ps, cooled it to 1400 K in 9 ps and then to 100 K, and relaxed it. r²SCAN in VASP at 420 eV (PAW, Γ point, dipole correction) then relaxed it for up to 12 steps, towards 0.12 eV/Å. Atoms tagged 0 stayed where the potentials put them, and those tagged 2 moved as one body. A threshold shift is the vacuum step of a blank, which is the same stack with a layer of HfO₂, less this stack's. The learned potential is poor for open 4f shells, so it melted Y in place of Gd, and only the DFT relaxation tells the two apart. There Gd is trivalent, with its 4f electrons held in the core, so their levels are left out of the gap. The learned potential is poor for open 4f shells, so it melted Y in place of Sm, and only the DFT relaxation tells the two apart. There Sm is trivalent, with its 4f electrons held in the core, so their levels are left out of the gap. Our DFT code has no PAW file of Eu, Gd or Yb with 4f in the core, so VASP calculated these cells. The undoped ones are our DFT code's.", "check_against_measurements": "This method missed its check: for six elements, differences between mean shifts were 0.32 V off, where 0.25 was allowed and predicting no change gives 0.44. That supports a large change's direction, and not its size. The other quantities are unchecked. Measured with Gd alone, in other stacks: about −0.35 V from a cap of unknown dose, though +0.11 V without the gate's silicon overlayer (Caraveo-Frescas et al., Applied Physics Letters, 2012). No measured shift was compared for Sm.", "limits": "There is no silicon channel, gate metal or fixed charge, and the layer was put at the interface by hand. The potentials have no explicit long-range electrostatics. PET-MAD's energies favour large dipoles more than r²SCAN's do, so it probably exaggerates differences between layers. The slab's free faces can set its gap. The melt's height is fixed by an assumed volume for each oxide, which the added thickness mostly repeats.", "note": "This is one small glass. Its step scatters from glass to glass by 0.6 to 1.2 V, depending on the layer, so only the mean of many is a prediction. A state's shares are of its weight inside VASP's PAW spheres, and another division would give other shares.", "caution": "Some of these results are doubtful; see the notes after them.", "zero_of_the_shifts": "The blank only adds HfO₂ to HfO₂, which should shift nothing, yet its vacuum step lies 0.26 ± 0.05 V from that of the stack with no layer, for an unknown cause. So the zero of these shifts is unsure by about that much, and those from the blank were mostly more negative than the measured ones.", "threshold_shift_of_all_cells_V": {"mean": -0.564, "standard_error": 0.083, "cells": 127, "mean_from_the_stack_with_no_layer": -0.296}, "r2SCAN": {"vacuum_step_hafnia_less_silica_eV": -2.836, "slab_gap_eV": 3.261, "highest_filled_state_shares": {"O": 0.99, "Si": 0.0, "Hf": 0.0, "Gd": 0.0, "Sm": 0.01}, "lowest_empty_state_shares": {"O": 0.15, "Si": 0.0, "Hf": 0.85, "Gd": 0.0, "Sm": 0.0}, "threshold_shift_V": 1.408, "largest_force_left_eV_per_angstrom": 0.317, "dopants": {"Gd": {"effective_coordination_number": 6.08, "oxygen_bond_angstrom": 2.351, "share_of_its_oxygens_on_Si": 0.5, "share_of_its_oxygens_on_Hf": 0.65}, "Sm": {"effective_coordination_number": 5.21, "oxygen_bond_angstrom": 2.296, "share_of_its_oxygens_on_Si": 0.67, "share_of_its_oxygens_on_Hf": 0.48}}, "Si_O_Si_bridges": 40, "oxygens_on_one_Si": 16, "O_O_bonds": 0}, "structure_from_the_learned_potentials": {"cell_angstrom": [10.5, 10.5, 29.0], "elements": "O Si Si Si O O O Si O O O Si Si O Si O Si Si Si O Si O O Si O O O Si Si O O O O O Si O O Si O O Si O O O O Si O O Si O O O O Si O Si O O O Si Si O O Si O O O O O O O O O O O O O O O Hf O O O Hf O O O Hf O O Hf O Hf O O O O Hf O O O Hf O O Hf O O Hf Hf Hf O O O Hf O Hf O O O O O Hf Hf Hf Hf O O O Hf Hf O O Hf O O O Hf Hf Hf O Hf O O O O O O O O O Gd O Gd O Sm Sm O O Sm Sm O Gd O Gd", "tags": "00111100000110111001000110100110001110100111110011010100111110001101111012212111111212121221211121122221122121122121221212122111122212221121222111111111111111111111", "positions_angstrom": [[3.377, 3.662, 5.867], [4.443, 4.417, 6.851], [7.038, 6.379, 9.094], [1.079, 4.011, 15.025], [7.576, 8.004, 14.056], [1.034, 7.635, 9.906], [4.053, 10.207, 8.316], [3.452, 9.07, 7.313], [10.32, 10.194, 5.68], [0.429, 7.787, 6.964], [9.6, 4.135, 7.178], [3.977, 10.429, 12.74], [4.258, 9.829, 9.992], [0.727, 4.237, 5.223], [5.785, 0.995, 14.78], [4.906, 1.108, 13.441], [0.956, 6.838, 13.581], [1.226, 7.245, 8.312], [0.24, 4.218, 8.297], [5.399, 1.991, 15.993], [5.361, 7.169, 6.795], [0.87, 9.965, 8.135], [9.397, 2.346, 5.19], [8.98, 8.575, 13.376], [0.899, 1.383, 9.794], [4.699, 8.564, 6.408], [8.672, 1.504, 12.118], [9.644, 3.925, 5.591], [10.428, 0.563, 8.81], [1.986, 7.043, 12.332], [9.188, 0.102, 9.781], [4.219, 6.012, 6.728], [7.773, 5.666, 7.823], [6.551, 6.678, 5.803], [0.907, 2.806, 10.572], [3.704, 0.364, 11.187], [10.274, 3.706, 9.75], [0.819, 9.331, 6.635], [10.391, 2.894, 15.156], [2.749, 7.837, 8.15], [1.814, 3.294, 6.07], [7.703, 7.268, 10.219], [8.204, 4.839, 16.412], [1.566, 4.632, 16.494], [6.184, 5.733, 12.506], [2.397, 7.282, 10.751], [6.019, 4.172, 6.458], [0.948, 5.666, 8.408], [9.297, 0.131, 11.415], [5.794, 9.616, 10.327], [9.992, 1.498, 7.557], [6.719, 3.155, 11.837], [1.41, 1.772, 5.659], [3.536, 4.405, 9.874], [2.364, 9.515, 6.184], [7.235, 5.285, 6.313], [3.128, 5.966, 10.127], [2.29, 3.49, 10.189], [9.948, 7.299, 13.129], [7.681, 2.498, 12.928], [6.014, 4.556, 11.37], [4.112, 3.984, 8.375], [5.928, 7.349, 8.323], [10.37, 1.303, 5.976], [6.446, 5.079, 9.904], [0.723, 2.714, 12.138], [1.483, 3.366, 7.668], [8.375, 9.357, 12.05], [3.492, 8.462, 10.563], [8.017, 3.734, 13.943], [4.508, 4.07, 11.12], [8.346, 4.826, 5.197], [1.701, 1.528, 20.106], [3.488, 5.462, 21.993], [10.486, 0.211, 21.99], [8.74, 1.613, 20.161], [6.986, 7.99, 21.803], [3.756, 4.562, 18.168], [3.395, 7.043, 17.932], [3.567, 8.307, 19.619], [6.554, 4.699, 18.716], [1.432, 4.143, 19.463], [5.203, 9.506, 19.906], [10.488, 3.988, 23.378], [1.779, 9.335, 19.754], [8.736, 2.695, 23.75], [5.294, 4.885, 15.953], [1.737, 1.325, 22.272], [2.332, 3.07, 14.582], [5.236, 7.947, 23.758], [3.488, 3.987, 23.375], [8.732, 9.326, 19.906], [5.239, 1.324, 22.272], [10.472, 9.388, 18.098], [1.789, 6.816, 20.105], [6.96, 9.649, 18.07], [3.486, 2.736, 21.789], [8.793, 0.226, 18.421], [5.379, 1.979, 19.86], [1.741, 5.135, 23.809], [3.487, 0.209, 21.987], [8.737, 6.58, 22.29], [1.736, 2.694, 23.743], [7.431, 1.852, 17.952], [10.386, 8.972, 16.048], [8.737, 10.391, 23.806], [10.488, 5.464, 21.997], [6.862, 8.318, 19.756], [10.486, 9.244, 23.385], [1.791, 0.214, 18.206], [5.695, 10.068, 15.58], [5.237, 2.693, 23.744], [10.48, 2.74, 21.791], [8.574, 5.798, 18.123], [5.238, 5.134, 23.808], [10.491, 8.063, 19.708], [10.478, 7.991, 21.804], [8.734, 7.948, 23.765], [1.574, 10.142, 16.219], [6.986, 2.738, 21.79], [5.517, 7.437, 16.008], [8.736, 1.328, 22.275], [7.165, 3.022, 19.588], [5.239, 6.576, 22.286], [6.988, 3.987, 23.378], [5.204, 6.913, 20.031], [0.029, 6.574, 18.199], [3.568, 9.63, 17.852], [7.141, 8.609, 16.273], [3.487, 9.243, 23.382], [6.989, 5.463, 21.995], [1.738, 10.39, 23.803], [0.015, 2.75, 19.694], [5.236, 10.39, 23.804], [1.734, 7.948, 23.757], [8.739, 5.136, 23.81], [5.224, 5.979, 17.649], [1.876, 5.668, 18.264], [6.987, 9.242, 23.384], [6.985, 7.157, 18.019], [1.737, 6.577, 22.286], [6.988, 0.21, 21.99], [3.485, 7.988, 21.801], [8.702, 6.8, 20.094], [4.656, 8.997, 13.136], [2.682, 10.421, 13.744], [8.9, 7.586, 16.376], [10.467, 1.504, 18.103], [7.267, 1.444, 14.227], [9.796, 9.644, 14.269], [8.404, 2.72, 15.959], [9.039, 4.048, 19.126], [3.422, 8.938, 15.301], [1.419, 7.75, 14.897], [3.367, 3.005, 19.645], [6.395, 8.145, 11.695], [0.815, 5.29, 14.054], [3.203, 1.757, 17.833], [3.713, 3.352, 16.21], [0.884, 1.21, 13.595], [8.741, 10.318, 16.416], [6.936, 5.64, 14.595], [0.242, 10.409, 12.0], [5.243, 0.575, 18.045]]}, "structure_after_r2SCAN": {"cell_angstrom": [10.5, 10.5, 29.0], "elements": "O Si Si Si O O O Si O O O Si Si O Si O Si Si Si O Si O O Si O O O Si Si O O O O O Si O O Si O O Si O O O O Si O O Si O O O O Si O Si O O O Si Si O O Si O O O O O O O O O O O O O O O Hf O O O Hf O O O Hf O O Hf O Hf O O O O Hf O O O Hf O O Hf O O Hf Hf Hf O O O Hf O Hf O O O O O Hf Hf Hf Hf O O O Hf Hf O O Hf O O O Hf Hf Hf O Hf O O O O O O O O O Gd O Gd O Sm Sm O O Sm Sm O Gd O Gd", "tags": "00111100000110111001000110100110001110100111110011010100111110001101111012212111111212121221211121122221122121122121221212122111122212221121222111111111111111111111", "positions_angstrom": [[3.377, 3.662, 5.867], [4.443, 4.417, 6.851], [7.066, 6.397, 9.057], [1.259, 4.077, 14.804], [7.742, 8.057, 13.952], [1.124, 7.656, 9.921], [4.053, 10.207, 8.316], [3.452, 9.07, 7.313], [10.32, 10.194, 5.68], [0.429, 7.787, 6.964], [9.6, 4.135, 7.178], [4.142, 10.551, 12.675], [4.37, 9.888, 9.935], [0.727, 4.237, 5.223], [6.08, 1.126, 14.572], [5.021, 1.283, 13.378], [1.093, 6.904, 13.456], [1.226, 7.245, 8.312], [0.24, 4.218, 8.297], [5.931, 2.248, 15.733], [5.361, 7.169, 6.795], [0.87, 9.965, 8.135], [9.397, 2.346, 5.19], [9.129, 8.616, 13.22], [0.842, 1.412, 9.82], [4.699, 8.564, 6.408], [8.819, 1.543, 11.779], [9.644, 3.925, 5.591], [10.428, 0.563, 8.81], [2.183, 7.134, 12.283], [9.188, -0.02, 9.664], [4.219, 6.012, 6.728], [7.773, 5.666, 7.823], [6.551, 6.678, 5.803], [0.883, 2.849, 10.575], [3.807, 0.415, 11.125], [10.254, 3.737, 9.756], [0.819, 9.331, 6.635], [10.598, 2.97, 15.059], [2.749, 7.837, 8.15], [1.814, 3.294, 6.07], [7.844, 7.253, 10.13], [8.539, 4.894, 16.213], [1.799, 4.778, 16.217], [6.258, 5.675, 12.449], [2.54, 7.323, 10.681], [6.019, 4.172, 6.458], [0.948, 5.666, 8.408], [9.378, 0.088, 11.265], [5.924, 9.762, 10.237], [9.992, 1.498, 7.557], [6.812, 3.148, 11.664], [1.41, 1.772, 5.659], [3.549, 4.392, 9.864], [2.364, 9.515, 6.184], [7.235, 5.285, 6.313], [3.227, 5.976, 10.096], [2.271, 3.527, 10.192], [10.076, 7.326, 12.978], [7.898, 2.523, 12.65], [6.03, 4.53, 11.3], [4.112, 3.984, 8.375], [5.928, 7.349, 8.323], [10.37, 1.303, 5.976], [6.384, 5.153, 9.867], [0.71, 2.755, 12.14], [1.483, 3.366, 7.668], [8.432, 9.385, 11.954], [3.707, 8.46, 10.53], [8.275, 3.736, 13.675], [4.525, 4.018, 11.109], [8.346, 4.826, 5.197], [2.01, 1.728, 19.824], [3.817, 5.663, 21.7], [10.816, 0.412, 21.697], [9.083, 1.783, 19.909], [7.316, 8.19, 21.51], [3.999, 4.796, 17.775], [3.626, 7.246, 17.639], [3.832, 8.477, 19.334], [6.728, 4.78, 18.473], [1.69, 4.343, 19.119], [5.502, 9.631, 19.61], [10.817, 4.189, 23.086], [2.077, 9.522, 19.499], [9.065, 2.895, 23.457], [5.677, 5.16, 15.702], [2.066, 1.526, 21.98], [2.504, 3.163, 14.312], [5.566, 8.148, 23.466], [3.817, 4.188, 23.083], [9.024, 9.474, 19.697], [5.568, 1.525, 21.98], [10.74, 9.545, 17.902], [2.095, 6.995, 19.823], [7.304, 9.755, 17.854], [3.815, 2.936, 21.496], [9.1, 0.37, 18.226], [5.725, 2.09, 19.661], [2.07, 5.335, 23.517], [3.816, 0.41, 21.694], [9.066, 6.781, 21.997], [2.066, 2.895, 23.451], [7.716, 1.951, 17.78], [10.622, 9.044, 15.895], [9.067, 10.592, 23.514], [10.817, 5.665, 21.704], [7.172, 8.449, 19.478], [10.816, 9.445, 23.092], [2.066, 0.4, 17.949], [5.994, 10.264, 15.459], [5.566, 2.894, 23.452], [10.809, 2.94, 21.499], [8.906, 5.969, 17.819], [5.567, 5.334, 23.516], [10.8, 8.221, 19.446], [10.808, 8.192, 21.511], [9.064, 8.149, 23.472], [1.76, 10.272, 16.023], [7.315, 2.938, 21.497], [5.665, 7.741, 15.945], [9.066, 1.528, 21.982], [7.481, 3.193, 19.34], [5.569, 6.777, 21.994], [7.318, 4.187, 23.085], [5.489, 7.07, 19.748], [0.332, 6.788, 17.892], [3.819, 9.796, 17.604], [7.371, 8.73, 16.06], [3.817, 9.443, 23.089], [7.318, 5.663, 21.702], [2.068, 10.59, 23.511], [0.319, 2.937, 19.407], [5.565, 10.59, 23.512], [2.064, 8.149, 23.464], [9.068, 5.336, 23.518], [5.493, 6.17, 17.398], [2.144, 5.845, 17.915], [7.317, 9.443, 23.092], [7.285, 7.248, 17.778], [2.067, 6.778, 21.994], [7.317, 0.41, 21.697], [3.814, 8.188, 21.509], [9.03, 6.953, 19.812], [4.887, 9.166, 13.12], [2.859, 10.473, 13.654], [9.125, 7.68, 16.184], [10.763, 1.656, 17.864], [7.537, 1.406, 13.892], [9.946, 9.653, 14.137], [8.573, 2.721, 15.748], [9.314, 4.219, 18.875], [3.663, 8.998, 15.249], [1.538, 7.798, 14.793], [3.724, 3.23, 19.32], [6.402, 8.132, 11.561], [0.919, 5.348, 13.855], [3.515, 1.904, 17.496], [4.064, 3.526, 15.798], [0.967, 1.148, 13.554], [9.033, 10.486, 16.225], [7.381, 5.705, 14.348], [0.312, 10.323, 11.868], [5.572, 0.7, 17.819]]}, "notes_on_the_results": {"known_limit": "Where our DFT code holds a lanthanide's 4f shell in the core, it uses pslibrary's PAW files with an added f projector. That projector was set by agreement with VASP, so a repeat in VASP isn't wholly independent. "}, "run_times": ["melt and quench of 2 cells with the learned potential PET-MAD, 64 runs (164 atoms): 3,923 to 6,856 s each on 4 vCPUs (AMD EPYC).", "r²SCAN relaxation in VASP, 127 runs (164 atoms): 1,276 to 7,498 s each on 16 vCPUs (AMD EPYC, Intel Xeon).", "HSE06 single point in VASP, 4 runs (164 atoms): 1,474 to 2,266 s each on 16 vCPUs (AMD EPYC)."]}